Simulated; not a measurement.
{"formula": "Sc2Fe2In", "space_group": "C2/m", "property": "altermagnetism and spin splitting", "method": {"name": "r²SCAN", "program": "dft", "known_error": "Its classing of a given order agreed with a second analysis for all 137 antiferromagnets in our tests, so it is as sure as the calculated order and structure."}, "notes": ["These values belong to the calculated collinear order, which may well not be the real one, and another order would have others.", "The remaining notes are on the crystal's structure and ground state.", "r²SCAN puts the magnetic metals Cr, Fe and Co too low in energy beside many of their compounds, so one that has been made can seem unstable, most of all where that element is among its competing phases.", "r²SCAN can give a metal moments that are too large, or that the real one lacks, and can choose the wrong order."], "caution": "The crystal's structure or ground state is in some doubt; see the notes after the results.", "structure": {"cell": {"a": 8.071, "b": 4.609, "c": 5.443, "beta": 119.2}, "sites": [["Sc", "4i", 0.2196, 0, 0.6572], ["Fe", "4i", 0.4166, 0, 0.2521], ["In", "2a", 0, 0, 0]], "relaxed_in": "r²SCAN", "starting_structure": "a guess, made by putting other elements into a structure that a learned potential had relaxed, and scaling its cell"}, "values": {"is_altermagnet": false, "largest_spin_moment_within_a_sphere_μB": 2.61}, "ground_state": {"method": "r²SCAN", "program": "dft", "energy_above_hull_meV_per_atom": 213, "magnetic_order": "antiferromagnetic", "kind_of_order_is_decided_in_this_method": false}, "notes_on_the_results": {"notes": ["In the calculated order, spins are parallel out to 2.36 Å, and opposed in 1/3 of the Fe–Fe pairs at 3.59 Å and in none at 4.61 Å. The real crystal's pattern can be another.", "It isn't an altermagnet, since a translation takes one spin's atoms to the other's, which makes the two spins' bands the same at every k-point. None of the orders that were searched is one.", "The remaining notes are on the crystal's structure and ground state.", "The crystal's structure is within 0.1 Å of space group R-3m.", "The crystal's relaxation began in space group Immm with 5 atoms in the primitive cell, and didn't keep that symmetry.", "Another structure of this formula, one built by analogy with a form of Sc₂Ni₂In, in space group P4/mbm, lies 58 meV per atom below the crystal.", "The magnetic order is undecided, since the lowest states are too close to rank with confidence."]}}